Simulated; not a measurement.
{"formula": "Si", "crystal": "Si", "space_group": "Fd-3m", "property": "how much a point defect lowers the lattice thermal conductivity", "of": {"defect": "Pd on Si's site", "site": "8a (0.125, 0.125, 0.125)", "charge": 0, "unpaired_electrons": 0, "guest's_distance_from_that_site_in_r²SCAN_Å": 0.21, "masses_amu": {"Pd": 106.4, "Si": 28.1}, "1e20_per_cm3_as_percent_of_the_atoms": 0.2}, "series": ["Defects on Si's site in Si, at a charge of 0, as scatterers of heat", "Pd on Si's site in Si, at each charge, as a scatterer of heat", "Pd on Si's site in different crystals, at a charge of 0, as a scatterer of heat"], "method": {"programs": "VASP 6.6.1 for the forces, phono3py 4.13 for three-phonon scattering and the Boltzmann equation, FourPhonon 1.3 for four-phonon scattering, and our own scripts for the sum over the three lowest branches, isotope scattering (by Tamura's formula), relaxations, force constants and T-matrix", "steps": ["The defect's spin and starting structure were taken from a separate search of ours in VASP, among several structures. By that search's energies in r²SCAN, set against HSE06's band edges, this is its stable charge for Fermi levels from 0.48 to 0.95 eV above the valence-band top, in a gap of 1.14 eV.", "It was relaxed in r²SCAN in supercells of 64 and 216 sites, and from r²SCAN's structure in HSE06 and in PBEsol in 64, each at that method's own lattice constants. Since one k-point can distort a defect in the small supercell, r²SCAN relaxed it there with 4 symmetric ones, and the force that one alone then leaves was taken out of the other two methods' first relaxations. Its distances and stretching constants are given for the large supercell in r²SCAN, and for the small one in the other two.", "In each of those, force constants were calculated for the guest and its first neighbours, and for any far-moved or spin-bearing atoms and their neighbours, by moves of ±0.02 Å, with symmetry used for equivalent atoms. In r²SCAN's small supercell that was done for the nearest 17 atoms, out to about the second neighbours, and every method takes the outer ones' part from there. HSE06 and PBEsol take the change from the small supercell to the large one from r²SCAN. Further out, to about 11 Å, the change in the force constants comes from the defect's strain and the pure crystal's third-order constants.", "Each phonon's rate of scattering is the T-matrix's, which holds to all orders for one defect in an endless crystal (after Mingo and others, 2010). It's averaged over the defect's orientations, multiplied by the concentration, and added to the phonon's other rates. A rate that is given for a frequency is a weighted mean over the phonons within about 12% of it, each scaled to it as the fourth power (or within about 20% and as the square, for the pure crystal's). So near a sharp resonance it can be far from the rate at that very frequency. Mass and bonds interfere, so their separate parts don't add up to the whole. A resonance here is a frequency at which one scattering channel's phase shift rises through an odd multiple of π/2, where that channel scatters as strongly as it can. It may be sharp or very broad, and is counted only if the shift goes on by at least 0.1π before it falls back. The shifts are found with the crystal's spectrum smoothed over about 0.2% of its highest frequency, so a resonance that needs a sharper feature of that spectrum, such as a flat band's edge, isn't counted. In 200 tests on coarser grids of frequencies and wavevectors, 96% gave the same result within 3%. In the others the lowest resonance moved by up to 60%, or was found on only one grid.", "The pure crystal was relaxed in each method, at 0 K and with no thermal expansion. HSE06's was relaxed in r²SCAN with the hybrid's change in the forces and stress added, as found in a supercell of 64 atoms.", "Its harmonic force constants come from moving each atom by ±0.02 Å, in r²SCAN in a supercell of 216 atoms. HSE06's and PBEsol's are those, plus the method's own difference from r²SCAN in 64 atoms. Each supercell has one k-point, away from Γ, and a cutoff of 420 eV.", "Its third- and fourth-order constants were fitted to the forces in small, randomly shaken supercells, in r²SCAN and in PBEsol. HSE06 has no fit of its own. It takes r²SCAN's, with the third order multiplied by 1.02, the ratio of the two methods' cubic forces in one shaken supercell.", "The conductivity is the lattice's alone, with three-phonon, four-phonon and natural isotope scattering, and is a mean over directions unless one is named. Relaxation times were summed over a mesh of 29,791 wavevectors, except in the three lowest branches, which our own script summed over 6,000 distinct ones that crowd towards Γ. There the three- and four-phonon rates are interpolated, with the three-phonon ones near Γ calculated on meshes two and four times as fine. For longer waves than were calculated, both are taken to fall as the square of the frequency. What the full solution of the Boltzmann equation adds to the relaxation times' result was taken from a mesh of 9,261 wavevectors, and the tunnelling between branches was added."], "known_error": "This method missed our pass mark against measurements at 300 K. For 11 impurities that give few free carriers, r²SCAN's added thermal resistivity is typically off by a factor of 1.6, either way, where the mark was 1.5. The worst three are off by 2.5 to 3, and the conductivity itself typically by 22%. Of 21 pairs of their samples that differ clearly, 15 are in the right order. A twelfth impurity gave no result. The change in the force constants is cut off beyond the nearest atoms, in every method alike. Against r²SCAN's own forces for a frozen sound wave, on ten dopants, that put the bonds' part of the scattering off by about 10% in the middle of the acoustic band, and by a typical factor of 1.5 (2.7 at worst) at the lowest frequencies tested, either way. Against published calculations of 12 defects, r²SCAN's added resistivity is within 40% for nine. For three shallow dopants it's about two to four times smaller than theirs, which we haven't explained."}, "results": {"r²SCAN": {"mean_conductivity_at_300_K_W_per_m_K": {"pure": 159, "1e17 per cm³": 153, "1e18 per cm³": 134, "1e19 per cm³": 86.9, "1e20 per cm³": 31.0, "1e21 per cm³": 6.41}, "defects_per_cm3_that_lower_it_by": {"a tenth": 4.6e+17, "half": 1.3e+19}, "with_1e20_defects_per_cm3": {"fall_at_300_K_percent": 81, "added_thermal_resistivity_at_300_K_m_K_per_kW": 26, "conductivity_at_300_K_with_part_of_the_scattering_W_per_m_K": {"the change of mass alone": 77.0, "the change of the bonds alone": 38.6}, "other_conductivities_W_per_m_K": {"at 200 K": {"pure": 285, "with_defects": 35.5}, "at 400 K": {"pure": 110, "with_defects": 27.6}, "at 600 K": {"pure": 67.1, "with_defects": 22.4}, "with boundaries that limit free paths to 20 nm, at 300 K": {"pure": 17.9, "with_defects": 11.7}, "with boundaries that limit free paths to 100 nm, at 300 K": {"pure": 46.2, "with_defects": 19.5}, "with boundaries that limit free paths to 1000 nm, at 300 K": {"pure": 95.0, "with_defects": 24.3}}, "below_which_half_of_the_heat_is_carried_by_relaxation_times_at_300_K": {"frequency_THz": {"pure": 3.1}, "free_path_nm": {"pure": 370}}, "mean_scattering_rates_of_phonons_at_300_K_per_ns": {"1 THz": {"by_the_defects": 440, "by_their_mass_alone": 0.24, "by_their_bonds_alone": 100, "in_the_pure_crystal": 0.95}, "1.5 THz": {"by_the_defects": 66, "by_their_mass_alone": 1.6, "by_their_bonds_alone": 200, "in_the_pure_crystal": 2.5}, "2 THz": {"by_the_defects": 81, "by_their_mass_alone": 8.0, "by_their_bonds_alone": 65, "in_the_pure_crystal": 5.5}, "3 THz": {"by_the_defects": 280, "by_their_mass_alone": 230, "by_their_bonds_alone": 140, "in_the_pure_crystal": 14}, "4 THz": {"by_the_defects": 150, "by_their_mass_alone": 93, "by_their_bonds_alone": 120, "in_the_pure_crystal": 41}, "6 THz": {"by_the_defects": 130, "by_their_mass_alone": 57, "by_their_bonds_alone": 110, "in_the_pure_crystal": 53}}}, "lowest_resonance": {"frequency_THz": 1.1}, "the_guest's_neighbours": [{"to": "2 Si", "distance_Å": 2.34, "stretching_constant_eV_per_Å2": 7.7}, {"to": "2 Si", "distance_Å": 2.36, "stretching_constant_eV_per_Å2": 6.1}], "Si's_neighbours_in_the_pure_crystal": [{"to": "4 Si", "distance_Å": 2.36, "stretching_constant_eV_per_Å2": 7.8}], "principal_stiffnesses_against_moving_that_atom_alone_eV_per_Å2": {"Pd": [9.3, 9.9, 15.5], "Si in the pure crystal": [13.8, 13.8, 13.8]}}, "HSE06": {"no_result": "Relaxed in HSE06 with one k-point, an atom moved 0.40 Å from its place in r²SCAN. But with the effect of 4 symmetric k-points added, as found in r²SCAN, the structure that it reached lies 0.408 eV above its unrelaxed start. This defect's state depends on the k-points, though, and the symmetric ones can then hide a real distortion. So we can't tell whether that move is real, and no values are given."}, "PBEsol": {"no_result": "By the symmetry of its structure in PBEsol, some of the guest's principal stiffnesses should be equal, but they came out 52% apart. So the force constants that PBEsol takes from r²SCAN don't fit that structure, and no values are given."}}, "agreement": "Fewer than two methods gave a result, so there's nothing to compare.", "structure": {"host": {"cell_in_Å": {"r²SCAN": {"a": 5.44}, "HSE06": {"a": 5.432}, "PBEsol": {"a": 5.436}}, "sites_in_r²SCAN": [["Si", "8a", 0.125, 0.125, 0.125]], "origin_choice": 2, "starting_structure": "a measured one from the Crystallography Open Database"}, "the_guest's_place_in_r²SCAN_as_fractions_of_the_cell": [0.119, 0.163, 0.125], "nearby_atoms_in_r²SCAN_in_Å_from_the_guest_with_x_along_a_and_y_in_the_plane_of_a_and_b": [["Pd", 0.0, 0.0, 0.0], ["Si", 1.46, 1.02, -1.51], ["Si", -1.39, 1.1, 1.54], ["Si", 1.29, -1.48, 1.31], ["Si", -1.19, -1.51, -1.36], ["Si", -2.65, 2.47, 0.05], ["Si", 2.7, 2.44, -0.03], ["Si", 0.05, 2.48, -2.73], ["Si", 0.0, 2.52, 2.77], ["Si", -2.64, -0.19, -2.7], ["Si", 2.71, -0.18, 2.7], ["Si", -2.62, -2.85, 0.01], ["Si", 2.7, -2.87, -0.01], ["Si", 0.01, -2.88, 2.71], ["Si", -2.77, -0.2, 2.83], ["Si", 0.06, -2.92, -2.74], ["Si", 2.85, -0.23, -2.83]]}, "notes": {"on all the methods": ["These values are for this defect alone, spread at random, with no clusters or precipitates. The higher concentrations may be far more than the crystal can dissolve.", "Spin–orbit coupling is left out.", "In r²SCAN, the added resistivity at 1e20 per cm³ changes by 1.9% without the finest mesh of wavevectors, by relaxation times, and by 8.7% if the second neighbours' own force constants come from the strain alone.", "The pure crystal's own force constants and scattering rates were calculated once beforehand, in 83 core-hours, which the runs below leave out."], "on r²SCAN": ["An atom beside the defect is held so loosely that it would move by 0.15 Å (root mean square) along its softest direction at 300 K, against 0.07 Å in the pure crystal. Harmonic force constants describe that poorly, so these values are rough."]}, "run_times": ["r²SCAN relaxation in VASP, 6 runs (64 to 216 atoms): 97 to 1,670 s each on 32 vCPUs (AMD EPYC, Intel Xeon).", "r²SCAN relaxation in VASP, 2 runs (64 atoms): 64 to 68 s each on 16 vCPUs (AMD EPYC).", "r²SCAN force constants in VASP, 3 runs (64 atoms): 289 to 1,682 s each on 16 vCPUs (AMD EPYC, Intel Xeon).", "the change in the force constants, and the supercell's stability, 7 runs: 1 to 2 s each on 4 vCPUs (AMD EPYC, Intel Xeon).", "r²SCAN force constants in VASP, 5 runs (216 atoms): 796 to 1,941 s each on 32 vCPUs (AMD EPYC, Intel Xeon).", "the T-matrix, and the Boltzmann equation in phono3py, 3 runs: 303 to 492 s each on 16 vCPUs (AMD EPYC, Intel Xeon).", "the scattering's phase shifts, for any resonances, 3 runs: 87 to 101 s each on 16 vCPUs (AMD EPYC).", "HSE06 relaxation in VASP, 4 runs (64 atoms): 157 to 1,390 s each on 16 vCPUs (AMD EPYC, Intel Xeon).", "HSE06 force constants in VASP, 2 runs (64 atoms): 853 to 1,924 s each on 16 vCPUs (AMD EPYC).", "PBEsol relaxation in VASP, 4 runs (64 atoms): 32 to 234 s each on 16 vCPUs (AMD EPYC, Intel Xeon).", "PBEsol force constants in VASP, 3 runs (64 atoms): 159 to 496 s each on 16 vCPUs (AMD EPYC).", "PBEsol relaxation in VASP, 2 runs (64 atoms): 161 to 305 s each on 32 vCPUs (AMD EPYC, Intel Xeon)."]}